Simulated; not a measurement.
{"formula": "NaCuPdF6", "space_group": "P4_2nm", "property": "magnetic ground state among collinear orders", "method": {"name": "r²SCAN+U (U = 3 eV on Cu)", "program": "dft", "known_error": "It can choose the wrong order, or give one to a crystal that really has none, and on three antiferromagnets of divalent Cu in our tests, r²SCAN with a U made the strongest coupling 1.3 to 1.9 times the measured one. Its competing phases and elements may have used any of our builds. Put on one zero, their energies agreed within 0.13 meV per atom in nine of ten, but about one magnetic run in fifty ended in another state."}, "notes": ["The moments are spins alone, and a site's is that within a sphere whose radius is about 0.4 of its atom's shortest bond.", "A label such as F1 counts that element's sites, in the structure's order.", "Where Cu is beyond divalent, the gap and the moments can be false: r²SCAN with a U gave both to LaCuO₃, whose films are paramagnetic metals (Wang et al., arXiv:2504.07369, 2025)."], "caution": "Some of these results are doubtful; see the notes after them.", "structure": {"cell": {"a": 4.759, "c": 9.866}, "sites": [["Na", "2a", 0, 0, 0], ["Cu", "2a", 0, 0, 0.3359], ["Pd", "2a", 0, 0, 0.6714], ["F", "4c", 0.1846, 0.1846, 0.5043], ["F", "4c", 0.2127, 0.2127, 0.1764], ["F", "4c", 0.2177, 0.2177, 0.8262]], "relaxed_in": "r²SCAN+U (U = 3 eV on Cu)", "starting_structure": "a calculated one from the Alexandria database"}, "values": {"magnetic_order": "antiferromagnetic", "kind_of_order_is_decided_in_this_method": true, "net_moment_μB_per_formula_unit": 0.0, "site_moments_μB": {"Cu": [0.8, -0.8], "Pd": [0.6, -0.6], "F1": [0.11, -0.11]}, "list_of_orders": [{"order": "the ground state's order (spins opposed in none of the Cu–Pd pairs at 3.31 Å, all at 3.74 Å and none of the Cu–Cu pairs at 4.76 Å)", "energy_meV_per_magnetic_atom": -4.1}, {"order": "spins opposed in none of the Cu–Pd pairs at 3.31 Å, half at 3.74 Å and all of the Cu–Cu pairs at 4.76 Å", "energy_meV_per_magnetic_atom": -3.9}, {"order": "Cu opposed to Pd (spins opposed in all of the Cu–Pd pairs at 3.31 Å, all at 3.74 Å and none of the Cu–Cu pairs at 4.76 Å)", "energy_meV_per_magnetic_atom": 0}]}, "ground_state": {"method": "r²SCAN+U", "program": "dft", "energy_above_hull_meV_per_atom": 50}, "notes_on_the_results": {"notes": ["By their coarse meshes of k-points, the list's energies can be several meV off.", "Spins are parallel out to 3.31 Å, and opposed in all of the Cu–Pd pairs at 3.74 Å and in none of the Cu–Cu pairs at 4.76 Å. The spins form alternating (100) layers, 2.4 Å apart.", "This is the lowest state found from 16 collinear starts. The list's distances and energies, per Cu or Pd atom, are from rougher runs with fewer k-points, on the structure relaxed from parallel spins. With the full k-points, and relaxed only where that promised a gain, this state lies 4.1 meV per Cu or Pd atom below the state that parallel spins led to. Relaxing this order promised next to no gain, so its structure is the one to which the parallel start relaxed. Some spins of a parallel start turned over by themselves, so there is no relaxed parallel state to compare with. The list leaves out further states, from +0.4 up.", "The electrons with a U may settle in several states, and this is the lowest that a search found in this cell.", "The crystal has moments on Pd, which has no U, and in our tests on such compounds the gap in r²SCAN+U was typically a third of HSE06's."]}}